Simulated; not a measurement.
{"series": "Liners between two crystals of Al3Ti(112)", "what_changes": "the liner, which is one sheet, a film of about 1 nm, or a few such films", "about": "These values are gathered from the members' own records, and the series may have further members that aren't given here. A pair of members is compared in the methods that have both. The methods disagree on it if two put it in opposite orders, each by more than any stated margin, and it's otherwise too close to tell if one is within that margin. Signs are counted likewise. A percentage is null where the mean size is within the margin. Agreement between methods doesn't show that they're right.", "quantities": [{"quantity": "the specific resistance at 300 K, in fΩ m²", "methods_and_checks": ["Landauer transmission at zero bias between perfect leads, by plane-wave DFT, with every method on one structure. The value is 1/G − (1/G₁ + 1/G₂)/2, where G₁ and G₂ are the ballistic conductances of the two leads alone. This method missed its lab check. On sharp joins of 27 pairs of elemental metals, the main method differed from the resistances measured in cold, mostly sputtered multilayers by a factor of 1.8 on average, with 16 too high, and several off by over threefold. A magnet counted by a quarter of the sum of its two spins' resistances. Without the 4 pairs that mix most in those samples the mean factor was 1.6. Where two pairs' measurements differ by over 75%, it ordered them rightly 83% of the time. Through a layer of h-BN it was many orders of magnitude under the one measurement, whose transferred sheet may not have been in clean contact. We found no usable measurement for a conducting liner, a residue or a compound's join."], "members": [{"member": "4 atomic planes of Ru(0001)", "note": "3:13:3 cells of Al3Ti:Ru:Al3Ti, with their closest rows 19° apart and strains of up to 2.6%.", "r²SCAN": 2.76, "PBEsol": 2.75, "LAK": 2.76}, {"member": "7 atomic planes of N-terminated TiN(111)", "note": "3:10:3 cells of Al3Ti:TiN:Al3Ti, with their closest rows of metal atoms 28° apart and strains of up to 2.9%. Other forms, in r²SCAN: 7.43 (0.01 J/m² higher).", "r²SCAN": 6.63, "PBEsol": 6.32, "LAK": 6.75}, {"member": "7 atomic planes of Ta-terminated rock-salt TaN(111)", "note": "3:10:3 cells of Al3Ti:TaN:Al3Ti, with their closest rows of metal atoms 28° apart and strains of up to 1.5%. Other forms, in r²SCAN: 3.53 (0.02 J/m² higher). These values are for the TaN's ideal Ta face. The lowest form that we found with N moved out from beneath such a face (5 N at the lower face and 5 N at the upper face, where each plane has 10 sites) is 1.63 J/m² lower in r²SCAN (21% of the two interfaces' summed works). Its resistance in fΩ m² is 5.77 in r²SCAN, 5.64 in PBEsol and 5.71 in LAK.", "r²SCAN": 3.1, "PBEsol": 3.08, "LAK": 3.07}], "agreement": {"margin": 0.02, "all methods": {"on_each_member's_sign": {"agree": 3, "disagree": 0}, "on_each_pair's_order": {"agree": 3, "disagree": 0}}, "PBEsol against r²SCAN": {"on_each_member's_sign": {"agree": 3, "disagree": 0}, "on_each_pair's_order": {"agree": 3, "disagree": 0}, "mean_difference": -0.113, "mean_absolute_difference_as_percent_of_the_mean_size": 2.7, "mean_absolute_difference_in_changes_between_members_as_percent_of_their_mean_size": 7.8}, "LAK against r²SCAN": {"on_each_member's_sign": {"agree": 3, "disagree": 0}, "on_each_pair's_order": {"agree": 3, "disagree": 0}, "mean_difference": 0.03, "mean_absolute_difference_as_percent_of_the_mean_size": 1.2, "mean_absolute_difference_in_changes_between_members_as_percent_of_their_mean_size": 3.9}}}, {"quantity": "the work of adhesion (the least, where several interfaces were parted), in J/m²", "methods_and_checks": ["Plane-wave DFT, at 0 K, with the other methods as single points. Works of adhesion missed our lab check, on 12 similar pairs, nearly all with Cu. Clean cells at 0 K differed from the measurements, most of which were made hot, by 99% of their size on average (10 too high)."], "members": [{"member": "4 atomic planes of Ru(0001)", "note": "3:13:3 cells of Al3Ti:Ru:Al3Ti, with their closest rows 19° apart and strains of up to 2.6%.", "r²SCAN": 4.1, "PBEsol": 4.3, "RPBE": 3.48}, {"member": "7 atomic planes of N-terminated TiN(111)", "note": "3:10:3 cells of Al3Ti:TiN:Al3Ti, with their closest rows of metal atoms 28° apart and strains of up to 2.9%.", "r²SCAN": 3.48, "PBEsol": 4.01, "RPBE": 2.79}, {"member": "7 atomic planes of Ta-terminated rock-salt TaN(111)", "note": "3:10:3 cells of Al3Ti:TaN:Al3Ti, with their closest rows of metal atoms 28° apart and strains of up to 1.5%. These values are for the TaN's ideal Ta face. The lowest form that we found with N moved out from beneath such a face (5 N at the lower face and 5 N at the upper face, where each plane has 10 sites) is 1.63 J/m² lower in r²SCAN (21% of the two interfaces' summed works). Parting that form where it has such N takes 2.82 and 2.76 J/m² in r²SCAN, counted to bare TaN that keeps the moved N, and not to the ideal bare face, which mostly lies higher.", "r²SCAN": 3.92, "PBEsol": 4.08, "RPBE": 3.39}], "agreement": {"margin": 0.05, "all methods": {"on_each_member's_sign": {"agree": 3, "disagree": 0}, "on_each_pair's_order": {"agree": 3, "disagree": 0}}, "PBEsol against r²SCAN": {"on_each_member's_sign": {"agree": 3, "disagree": 0}, "on_each_pair's_order": {"agree": 3, "disagree": 0}, "mean_difference": 0.297, "mean_absolute_difference_as_percent_of_the_mean_size": 7.7, "mean_absolute_difference_in_changes_between_members_as_percent_of_their_mean_size": 59.7}, "RPBE against r²SCAN": {"on_each_member's_sign": {"agree": 3, "disagree": 0}, "on_each_pair's_order": {"agree": 3, "disagree": 0}, "mean_difference": -0.613, "mean_absolute_difference_as_percent_of_the_mean_size": 16.0, "mean_absolute_difference_in_changes_between_members_as_percent_of_their_mean_size": 25.8}}}]}